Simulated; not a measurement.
{"film": "amorphous In–Ga–Zn oxide (In:Ga:Zn = 2:2:1)", "defect": "one added H", "method": "Plane-wave PAW DFT in VASP 6.6.1, with the potentials In_d, Ga_d_GW, Zn, O and H, at 450 eV, in a periodic amorphous cell of about 72 metal atoms, made self-consistent at the one k-point (¼, ¼, ¼). Each run begins with a rough one in PBEsol, which in a charged cell gives a BRMIX warning, as it starts from neutral atoms. Every run is a single point at a structure that r²SCAN relaxed in our DFT code, in a cell that a learned potential had quenched. A defect's structure is a minimum from a search about one site. It needn't be the lowest there, nor its charge the stable one. The cell has one defect for about 100 O, and a uniform background cancels any charge. Its O are matched to the perfect film's by the least movement, which also names any vacant site, and a distance from the defect is from the nearest of that site and its H. r²SCAN and LAK are meta-GGAs, and HSE06 is a screened hybrid. A shift is a core electron's binding energy, as XPS sees it, less its element's mean in the perfect cell. An initial-state shift has no hole, and is that of the depth of r²SCAN's 1s level, for the metals too. A shift with the hole comes from the cost in total energy of taking an electron from one atom's O 1s, In 3d, Ga 2p or Zn 2p shell and out of the cell, while the valence electrons relax, without spin, and the atoms and the other core electrons are held. That cost less the 1s level's depth is set against its mean over eight O, or two atoms of that metal, drawn at random from the perfect cell, and the difference is added to the initial-state shift. A defect's cell is aligned with the perfect one on the levels of the half of the atoms that lie furthest from the defect. The atoms described are any hydroxyl's O, the nearest metal to any H on metal and, where electrons are trapped, the nearby metal or pair of metals whose spheres gain most s electrons in r²SCAN. Beside an H, those must also match the metals that hold the electrons in our DFT code. If that leaves no O or no metal, the most changed one is added, which is that within 4 Å whose 1s level the defect moves most, up or down. In, Ga and Zn count as bonded to O within 2.65, 2.35 and 2.5 Å, and to H within 2.45, 2.2 and 2.25, and H to O within 1.3.", "film's_making": "The film is modelled by 8 cubic, periodic and stoichiometric cells of 168 atoms, with no surface and no hydrogen of their own. A learned potential cooled each from a melt, at 10 K/ps from 1,900 to 700 K, at no pressure. r²SCAN relaxed the cells to zero pressure, though a cube keeps a shear stress of about 1 GPa, and aged them: it put a vacancy (neutral, and +2) or a proton at each O, or a hydride beside each metal atom, relaxed, undid that and relaxed again, and kept any form that was over 0.04 eV lower with no O–O or metal–metal bond. A wider search can still find lower ones. A sputtered or ALD film isn't made so, and its structure may differ.", "known_errors": "An initial-state shift can have the wrong sign beside a defect: in our first 450 or so defects, r²SCAN's hole added 0.4 to 1.0 eV at a hydroxyl, and took 0.3 to 1.0 eV from a metal with trapped electrons, 0.2 ± 0.1 from a hydride's metal and 0.1 ± 0.2 from an O beside a vacancy. Beside a charged defect that was alone, with no free carriers, the shifts would be roughly 0.2 eV higher for each positive charge and lower for each negative one, which can be 100% of them, and that isn't added. The few drawn atoms leave the zero of the shifts with a hole unsure by about 0.04 eV, or 8% of a shift of 0.5 eV. In five defects' cells, a cutoff of 600 eV or four k-points moved r²SCAN's shifts by at most 0.01 eV, or 2% of their mean size. Between gases, such shifts were within about 5% of those of PySCF with all electrons, though each metal had only two or three gases. No larger cell was tried, and no second code has repeated a film.", "lab_check": "Against hydroxyls' measured O 1s shifts in eight crystalline hydroxides and oxyhydroxides, r²SCAN's were 14% (0.16 eV) off on average, mostly too small, which passes our bar of 25%. LAK's and HSE06's were 12% off. In amorphous InGaZnO₄, ZnGa₂O₄ and ZnAl₂O₄, seven separations of O 1s from a metal's line, less the same in that metal's own oxide, were 92% (0.23 eV) off in r²SCAN, which misses that bar, though the sources themselves scatter by 0.1 to 0.3 eV. The shifts of metal–metal bonds in GaSe and InSe had the right sign and were 33% too small, but are too few for a test. No shift at a vacancy or a hydride was checked.", "series": "XPS shifts: added H atoms in amorphous In–Ga–Zn oxide (In:Ga:Zn = 2:2:1)", "cell": {"name": "cell 6, site 84", "atoms_with_no_defect": "In28 Ga28 Zn14 O98", "side_Å": 13.03, "film's_density_g/cm³": 5.88}, "charge": "−1", "hydrogen_is": "a hydroxyl", "atoms_within_4_Å_of_the_defect_or_described_below,_by_their_numbers_in_this_cell,_xyz_in_Å": "H 168: 0.00 0.00 0.00; O 155: -0.93 -0.13 -0.24; O 84: 1.20 -1.17 1.15; Ga 54: -1.16 -1.97 -0.54; In 4: -1.98 1.63 -0.85; O 103: -0.09 2.68 -0.81; O 137: 0.33 1.32 2.53; Ga 42: 1.98 0.29 2.07; O 161: 0.43 -2.55 -1.27; In 26: -1.59 0.26 2.42; Ga 34: 1.86 -2.24 -0.18; O 162: 2.50 1.75 1.04; In 10: 0.68 2.97 1.13; O 95: -2.42 1.84 1.14; O 140: -1.54 -2.95 0.91; O 70: -2.55 -1.95 -1.73; Ga 36: -1.14 -2.26 2.62; O 93: -1.06 -0.17 -3.58; O 129: 2.03 -0.21 -3.13; O 72: 3.29 -1.59 -1.04", "about_this_form": ["Its H is bonded as at charge +1, and metals nearby trap the two further electrons. Except in Ga-rich films with no In, such forms nearly always lie over their site's form at +1 in HSE06, even with the Fermi level at the conduction edge."], "atoms": [{"line": "O 1s of atom 155", "is": "a hydroxyl's O", "neighbours_(and_how_many_O_each_metal_has)": "Ga at 1.88 Å (4 O), In at 2.13 Å (5 O); H at 0.972 Å", "from_the_defect_Å": 0.97, "in_the_perfect_film": "Ga at 1.83 Å (4 O), In at 2.04 Å (5 O), In at 2.20 Å (6 O)", "moved_from_there_Å": 0.28, "initial-state_shift_in_r²SCAN_eV": 1.39, "of_which_the_change_from_the_perfect_film_eV": 1.69, "shift_with_the_hole_eV": {"r²SCAN": 2.15, "LAK": 2.28, "HSE06": 2.17}}, {"line": "In 3d of atom 26", "is": "a metal with a share of the trapped electrons", "neighbours": "O at 2.15, 2.19, 2.20 and 2.20 Å; nearest metal Ga at 2.57 Å", "from_the_defect_Å": 2.91, "in_the_perfect_film": "O at 2.12, 2.15, 2.18, 2.20, 2.26 and 2.34 Å; nearest metal Ga at 2.99 Å", "moved_from_there_Å": 0.45, "s_electrons_gained_in_r²SCAN": 0.13, "initial-state_shift_in_r²SCAN_eV": 0.07, "of_which_the_change_from_the_perfect_film_eV": -0.2, "shift_with_the_hole_eV": {"r²SCAN": -0.35, "LAK": -0.36, "HSE06": -0.41}}, {"line": "Ga 2p of atom 36", "is": "a metal with a share of the trapped electrons", "neighbours": "O at 1.87, 1.89 and 1.90 Å; nearest metal In at 2.57 Å", "from_the_defect_Å": 3.64, "in_the_perfect_film": "O at 1.81, 1.81, 1.88 and 1.89 Å; nearest metal In at 2.98 Å", "moved_from_there_Å": 0.55, "s_electrons_gained_in_r²SCAN": 0.12, "initial-state_shift_in_r²SCAN_eV": -0.16, "of_which_the_change_from_the_perfect_film_eV": -0.45, "shift_with_the_hole_eV": {"r²SCAN": -0.65, "LAK": -0.71, "HSE06": -0.69}}], "other_atoms_within_4_Å": {"columns": "the atom (and its neighbours), its distance from the defect in Å, its initial-state shift in r²SCAN, and the change in that from the perfect film, in eV", "rows": ["O 84 (InGa2) 2.03 -0.07 0.14", "Ga 54 (4 O) 2.34 0.24 0.12", "In 4 (5 O) 2.70 0.41 0.38", "O 103 (In2Ga) 2.80 0.19 0.13", "O 137 (In3Ga) 2.87 -0.11 -0.11", "Ga 42 (5 O) 2.88 -0.21 0.09", "O 161 (Ga2Zn) 2.89 0.55 0.06", "Ga 34 (4 O) 2.92 -0.03 0.11", "O 162 (In2Ga) 3.22 -0.11 -0.03", "In 10 (5 O) 3.25 0.12 -0.04", "O 95 (In4) 3.25 0.13 0.20", "O 140 (InGa2, was In2Ga2) 3.44 -0.20 -0.49", "O 70 (InGa2Zn) 3.64 0.54 0.18", "O 93 (In2Ga) 3.73 -0.11 -0.01", "O 129 (InGaZn) 3.74 0.00 0.11", "O 72 (InGa2) 3.80 -0.06 0.08"]}, "initial-state_shifts_in_r²SCAN_of_the_cell's_97_O_other_than_a_hydroxyl's": {"mean_change_from_the_perfect_film_of_the_11_within_4_Å_eV": 0.02, "greatest_eV": {"here": 0.96, "at_the_same_sites_in_the_perfect_film": 0.91}, "number_over_+0.8_eV": {"here": 1, "at_the_same_sites_in_the_perfect_film": 2}}, "rough_addition_to_the_shifts_beside_the_defect_if_it_were_alone,_with_no_background_or_free_carriers,_as_a_point_charge_in_the_film's_calculated_static_permittivity_eV": -0.21, "mean_seconds_for_one_hole_on_16_vCPUs,_with_the_last_two_starting_from_r²SCAN's_orbitals": {"the start in PBEsol": 225, "r²SCAN": 420, "LAK": 513, "HSE06": 2614}, "run_times": ["r²SCAN ground state, with core levels and field gradients, in VASP, 2 runs (168 to 169 atoms): 539 to 792 s each on 16 vCPUs (Intel Xeon).", "single points with a core hole in r²SCAN, then LAK, then HSE06, in VASP, 3 runs (169 atoms): 2,792 to 4,497 s each on 16 vCPUs (AMD EPYC).", "LAK ground state, with core levels and field gradients, in VASP (169 atoms): 1,111 s on 16 vCPUs (AMD EPYC).", "HSE06 ground state, with core levels and field gradients, in VASP (169 atoms): 3,259 s on 16 vCPUs (AMD EPYC)."]}